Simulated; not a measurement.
{"formula": "Zn2Mo3O8", "space_group": "P6_3mc", "property": "lattice thermal conductivity", "of": {"temperature_K": 300}, "method": {"name": "the phonons' Boltzmann equation with three-phonon, four-phonon and isotope scattering, and wave-like tunnelling between branches, on forces from r²SCAN+U", "program": "The DFT code, phono3py 4.13 and FourPhonon 1.3, with our own scripts for the force constants", "known_error": "In our test of r²SCAN near 300 K on 44 crystals that are bonded in three dimensions, it lay typically 13% above single crystals' measured values and 50% above polycrystals', and one in ten was off by a factor of 2."}, "notes": ["The conductivity is a mean over directions, for the perfect lattice as it is at 0 K, whether or not that survives to this temperature.", "The force constants were fitted to the forces in 54 randomly displaced supercells, with Born charges found by perturbation theory with r²SCAN+U.", "The strongest bonds set the cubic forces' share, which says little of a loosely held atom.", "The carriers' medians are weighted by the heat that each mode carries, and that of the free path needn't be the product of the other two. These medians follow whichever modes still carry the heat, so more scattering can raise them.", "Branches are counted from the lowest at each wavevector.", "The phonons' mesh has 245 wavevectors, and a listed mode's share of the heat is that of all its equivalent wavevectors together. The modes nearest Γ also stand for the longer waves that the mesh misses, so their shares, and those of the lowest frequencies, depend on the mesh.", "Tunnelling between branches is in the conductivity, and is left out of the shares of the heat and of the medians. Tunnelling isn't calculated again for any figure in grains, with one isotope or without four-phonon scattering.", "The grains' walls are taken to scatter every phonon.", "Wavevectors q are in the reciprocal axes of the conventional cell.", "The remaining notes are on the crystal's structure and ground state.", "In our tests on oxides, the gap in r²SCAN with a U missed measured ones by 0.5 eV on average, and was about as often too wide as too narrow.", "A U works against bonds between atoms of Mo or W, and favours moments in their place: in our tests with r²SCAN, it removed the pairs of MoO₂'s measured structure, and took the real La₂Mo₂O₇ from 9 to 67 meV per atom above the hull. This crystal has such bonds, so its energy above the hull is probably too high."], "structure": {"cell": {"a": 5.773, "c": 9.91}, "sites": [["Zn", "2b", "1/3", "2/3", 0], ["Zn", "2b", "1/3", "2/3", 0.4318], ["Mo", "6c", 0.1454, 0.8546, 0.6982], ["O", "2a", 0, 0, 0.0554], ["O", "2b", "1/3", "2/3", 0.8039], ["O", "6c", 0.1669, 0.8331, 0.3146], ["O", "6c", 0.4882, 0.5118, 0.5831]], "relaxed_in": "r²SCAN+U (U = 2.7 eV on Mo)", "starting_structure": "a measured one from the Crystallography Open Database"}, "values": {"conductivity_W_per_m_K": 10, "conductivity_by_axis_W_per_m_K": {"a": 11, "b": 11, "c": 7.2}, "isotopically_pure_conductivity_W_per_m_K": 10, "conductivity_in_100_nm_grains_W_per_m_K": 5.5, "lattice_thermal_diffusivity_mm2_per_s": 3.6, "isochoric_heat_capacity_MJ_per_m3_K": 2.79, "heat_carriers": {"median_free_path_nm": 74, "median_speed_km_per_s": 3.6, "median_lifetime_ps": 16, "percent_of_heat_capacity_that_carries_half_the_heat": 0.52}, "frequency_below_which_heat_is_carried_cm-1": {"50%": 70, "90%": 127}, "percent_of_heat_by_frequency_cm-1": {"0 to 40": 10, "40 to 60": 24, "60 to 80": 33, "80 to 100": 15, "100 to 120": 7, "120 to 140": 4, "140 to 160": 1, "160 to 180": 1, "180 to 200": 1, "over 200": 5}, "percent_of_heat_by_branch": {"1": 21, "2": 29, "3": 20, "4": 13, "5": 6, "6": 1, "7 to 78": 9}, "modes_that_carry_the_most_heat": [{"branch": 3, "at": "q = (1/7, 0, 0)", "equivalent_wavevectors": 6, "frequency_cm-1": 71, "speed_km_per_s": 7.1, "lifetime_ps": 32, "percent_of_heat": 11.7}, {"branch": 2, "at": "q = (1/7, 0, 0)", "equivalent_wavevectors": 6, "frequency_cm-1": 38, "speed_km_per_s": 3.9, "lifetime_ps": 66, "percent_of_heat": 7.3}, {"branch": 4, "at": "q = (1/7, 0, 1/5)", "equivalent_wavevectors": 12, "frequency_cm-1": 78, "speed_km_per_s": 6.6, "lifetime_ps": 14, "percent_of_heat": 7.2}, {"branch": 1, "at": "q = (1/7, 0, 1/5)", "equivalent_wavevectors": 12, "frequency_cm-1": 41, "speed_km_per_s": 3.6, "lifetime_ps": 44, "percent_of_heat": 6.8}, {"branch": 2, "at": "q = (1/7, 0, 1/5)", "equivalent_wavevectors": 12, "frequency_cm-1": 42, "speed_km_per_s": 3.7, "lifetime_ps": 34, "percent_of_heat": 5.3}, {"branch": 3, "at": "q = (0, 0, 1/5)", "equivalent_wavevectors": 2, "frequency_cm-1": 43, "speed_km_per_s": 6.2, "lifetime_ps": 64, "percent_of_heat": 4.2}, {"branch": 2, "at": "q = (1/7, 0, 2/5)", "equivalent_wavevectors": 12, "frequency_cm-1": 60, "speed_km_per_s": 3.4, "lifetime_ps": 34, "percent_of_heat": 3.6}, {"branch": 2, "at": "q = (1/7, 1/7, 1/5)", "equivalent_wavevectors": 12, "frequency_cm-1": 69, "speed_km_per_s": 3.8, "lifetime_ps": 19, "percent_of_heat": 2.5}], "heat_capacity_weighted_anharmonic_linewidth_percent_of_frequency": 1.3, "cubic_forces_at_classical_thermal_displacements_percent_of_harmonic": 13, "four_phonon_percent_of_heat_carrying_phonons_scattering": 4, "tunnelling_percent_of_conductivity": 3}, "ground_state": {"method": "r²SCAN+U", "program": "dft", "energy_above_hull_meV_per_atom": 94, "magnetic_order": "none"}, "notes_on_the_results": {"notes": ["The conductivity would be 5% higher without four-phonon scattering, and unchanged in the relaxation-time approximation.", "Our own correction for the longest sound waves, which phono3py's mesh samples poorly, gives 18% of the conductivity.", "A separate calculation of its harmonic spectrum, by frozen waves, found no imaginary mode at its own wavevectors."]}, "run_times": {"this_property": ["Drawing of randomly displaced supercells: 3 s on 4 vCPUs (Intel Xeon).", "r²SCAN+U single point, 58 runs: from 12 s (78 atoms, 6 k-points) to 46 s (130 atoms, 6 k-points) on 16 vCPUs (AMD EPYC), summing to 25 min.", "r²SCAN+U DFPT permittivity and Born charges with their ground state (26 atoms, 75 k-points, 144-point k-mesh for the field's response in a reduced basis): 5.2 min on 16 vCPUs (AMD EPYC).", "phono3py and FourPhonon, phonon Boltzmann transport with three-phonon scattering and randomly sampled four-phonon processes, after a fit of force constants to given forces (26 atoms, 245 three-phonon q-points): 4.0 min on 16 vCPUs (Intel Xeon).", "Together these used 9.2 vCPU-hours."]}}